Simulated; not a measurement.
{"formula": "La2YAuTe5", "space_group": "Cmc2_1", "property": "refractive index and optical absorption", "method": {"name": "r²SCAN with spin–orbit coupling, by independent particles, with the shift that would give HSE06's gap without the coupling, and without excitons, local fields or phonons", "program": "dft", "known_error": "In our tests it missed 15 measured gaps of compounds of Tl, Pb or Bi by 0.4 eV on average, mostly too low, and eight refractive indices were 4% too high."}, "notes": ["Each transition is smeared by 0.1 eV, which limits how well an onset is placed.", "The remaining notes are on the crystal's structure and ground state.", "The ground state's band edges weren't searched for again with spin–orbit coupling, so its gap with that may be too wide. The ground state's two gaps alone don't show whether spin–orbit coupling has inverted the bands.", "Without spin–orbit coupling, a narrow gap in r²SCAN+rVV10 of a compound of Sb, Te, Hg or Tl can be too wide as well as too narrow."], "values": {"refractive_index_at_long_wavelengths": 3.58, "electronic_permittivity": 12.8, "refractive_index_at_589_nm": 3.94, "refractive_index_at_589_nm_by_polarisation": {"along a": 3.85, "along b": 4.01, "along c": 3.96}, "birefringence_at_long_wavelengths": 0.2, "birefringence_at_589_nm": 0.165, "abbe_number": null, "onset_of_direct_absorption_at_1_per_μm_eV": 0.78, "onset_above_band_gap_eV": 0.35, "onset_of_direct_absorption_at_10_per_μm_eV": 1.41, "direct_absorption_at_589_nm_per_μm": 20, "efficiency_of_an_ideal_solar_cell_0.5_μm_thick_by_direct_absorption_percent": 9.3}, "structure": {"cell": {"a": 4.397, "b": 19.082, "c": 13.211}, "sites": [["La", "4a", 0, 0.1141, 0], ["La", "4a", 0, 0.1225, 0.378], ["Y", "4a", 0, 0.1889, 0.6788], ["Au", "4a", 0, 0.4278, 0.2328], ["Te", "4a", 0, 0.0386, 0.6217], ["Te", "4a", 0, 0.2904, 0.0184], ["Te", "4a", 0, 0.3043, 0.3454], ["Te", "4a", 0, 0.3533, 0.687], ["Te", "4a", 0, 0.4996, 0.9134]], "relaxed_in": "r²SCAN+rVV10", "starting_structure": "a calculated one from the Alexandria database"}, "ground_state": {"method": "r²SCAN+rVV10", "program": "dft", "energy_above_hull_meV_per_atom": 30, "magnetic_order": "none"}, "notes_on_the_results": {"notes": ["Every transition is moved up by 0.26 eV, which without the coupling would make the least direct gap 0.46 eV, as in HSE06. The coupling narrows r²SCAN's least direct gap by 0.04 eV, to 0.16 eV, which the shift makes 0.43 eV. It narrows r²SCAN's band gap by 0.04 eV, and the same change turns the 0.46 eV in HSE06 into 0.42 eV.", "Direct absorption that is under 1 per μm, but can still matter in a thick piece, begins at the least direct gap of 0.43 eV.", "Some polarisation reaches 1 per μm at 0.69 eV, and at 0.96 eV all of them do, a spread of 0.27 eV. By axis, it is first reached at 0.69 eV along a, 0.96 eV along b and 0.86 eV along c.", "Up to 7 eV, the mean ε₂, smoothed by 0.1 eV, has a peak of 12 at 3.2 eV.", "Light of 589 nm lies above the direct gap, so the index there is the real part of a complex one, which we haven't tested and which can change fast with the wavelength. The mean index doesn't rise from 656 nm to 486, where it is 3.85 and 3.73, so it has no Abbe number.", "Sunlight (AM1.5G) offers 66.8 mA/cm² above the band gap of 0.42 eV, of which a film 500 nm thick on a mirror, with no reflection at its front, absorbs 58.5. With only the radiative loss of a perfect absorber with that gap, a film's efficiency would be 9.3%. That is as uncertain as the absorption near the edge.", "Without the coupling, by the same functional and shift, absorption would reach 1 per μm at 0.84 eV, which is 0.38 eV above its band gap of 0.46 eV; the spread between polarisations would be 0.28 eV; at 589 nm the absorption would be 18 per μm and the index 3.97; a film's efficiency would be 10.4%.", "The shift exceeds the unshifted direct gap with the coupling, so the strength of the absorption near the edge is uncertain. The coupling could be strong enough here to have inverted the bands, which this crystal's symmetry wouldn't show. If it has, this isn't an ordinary insulator's spectrum. r²SCAN misplaces the f levels of La, so the transitions from or to them are unreliable.", "The onsets share the error of HSE06's gap. In our tests on 27 semiconductors to which it gave under 1 eV, HSE06 missed the measured gap by 0.2 eV on average."]}, "run_times": {"this_property": ["r²SCAN single point, 2 runs (18 atoms): 26 s (20 k-points) and 59 s (80 k-points) on 4 vCPUs (AMD EPYC).", "r²SCAN single point with band energies, 2 runs (18 atoms, 80 k-points): 20 s (bands at 4 k-points) and 34 s (bands at 50 k-points) on 16 vCPUs (AMD EPYC).", "HSE06 single point with band energies, 2 runs (18 atoms, 24 k-points): 48 s (bands at 2 k-points) and 56 s (bands at 4 k-points) on 32 vCPUs (AMD EPYC).", "r²SCAN+SOC single point with band energies (18 atoms, 24 k-points, with a search for the band edges over many further k-points): 57 s on 16 vCPUs (AMD EPYC).", "r²SCAN+SOC ground state and band symmetries (18 atoms, 72 k-points): 10 min on 16 vCPUs (AMD EPYC).", "r²SCAN+SOC single point with independent-particle optics (18 atoms, 80 k-points, 640-point k-mesh for the optics, 574 bands): 22 min on 16 vCPUs (AMD EPYC).", "r²SCAN single point with independent-particle optics (18 atoms, 80 k-points, 640-point k-mesh for the optics, 287 bands): 3.5 min on 16 vCPUs (AMD EPYC).", "r²SCAN single point with independent-particle optics (18 atoms, 81 k-points, 287 bands, k·p interpolation between the k-points): 5.9 min on 4 vCPUs (AMD EPYC).", "Together these used 11 vCPU-hours."]}}